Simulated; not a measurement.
{"formula": "La2IBr5", "space_group": "Pm", "property": "refractive index and optical absorption", "method": {"name": "r²SCAN+rVV10 by independent particles, moved to HSE06's gap, without excitons, local fields, phonons or spin–orbit coupling", "program": "dft", "known_error": "In our tests on 54 crystals with direct gaps over 1.2 eV, it missed the refractive index measured below the gap by 3% on average, while Abbe numbers were about a quarter too high, and absorption near the edge was often only half the measured."}, "notes": ["If p, d or f levels of I form a band edge, spin–orbit coupling mixes them, which can brighten a weak or forbidden transition, though not one that parity forbids. r²SCAN+rVV10 misplaces the f levels of La, so the transitions from or to them are unreliable.", "The onsets rest on HSE06's gap, which is too narrow in such halides, and leave out excitons, which lower a real edge and so take back part of that error. In our tests on five, that gap lay from 1.5 eV under the measured edge of absorption to 0.3 above it.", "The remaining notes are on the crystal's structure and ground state.", "The gap of a halide in r²SCAN+rVV10 is typically 25 to 35% too narrow, by our tests.", "With spin–orbit coupling a gap in r²SCAN+rVV10 is usually too narrow, so it needn't be nearer the real one than the gap without."], "caution": "Some of these results are doubtful; see the notes after them.", "structure": {"cell": {"a": 7.907, "b": 4.53, "c": 8.144, "beta": 117.8}, "sites": [["La", "1a", 0, 0, 0], ["La", "1b", 0.3386, 0.5, 0.6675], ["I", "1a", 0.4027, 0, 0.4077], ["Br", "1a", 0.0589, 0, 0.63], ["Br", "1a", 0.5784, 0, 0.9418], ["Br", "1b", 0.2743, 0.5, 0.0156], ["Br", "1b", 0.7682, 0.5, 0.7352], ["Br", "1b", 0.9709, 0.5, 0.2485]], "relaxed_in": "r²SCAN+rVV10", "starting_structure": "a calculated one from the Open Quantum Materials Database"}, "values": {"refractive_index_at_long_wavelengths": 2.07, "electronic_permittivity": 4.3, "refractive_index_at_589_nm": 2.14, "refractive_index_at_589_nm_by_polarisation": {"at 3° from a": 2.11, "nearly perpendicular to the ab plane": 2.14, "along b": 2.17}, "birefringence_at_long_wavelengths": 0.06, "birefringence_at_589_nm": 0.068, "abbe_number": 23, "onset_of_direct_absorption_at_1_per_μm_eV": 4.33, "onset_above_band_gap_eV": 0.15, "onset_of_direct_absorption_at_10_per_μm_eV": 4.46, "direct_absorption_at_589_nm_per_μm": 0, "efficiency_of_an_ideal_solar_cell_0.5_μm_thick_by_direct_absorption_percent": 0.0}, "ground_state": {"method": "r²SCAN+rVV10", "program": "dft", "energy_above_hull_meV_per_atom": 8, "magnetic_order": "none"}, "notes_on_the_results": {"notes": ["Every transition is moved up by 0.91 eV, which makes the least direct gap 4.17 eV, as in HSE06. That is also its band gap.", "The transition across r²SCAN+rVV10's least direct gap, at Γ, is forbidden or nearly so: its Kane energy 2|p|²/m is under 0.01 eV. The first transition at that point whose mean Kane energy is 1 eV or more lies 2.32 eV higher.", "The polarisations' onsets lie close together: their spread, from where one reaches 1 per μm to where all do, is 0.06 eV.", "Up to 11 eV, the mean ε₂, smoothed by 0.1 eV, has peaks of 2.1 at 4.7 eV, 7.2 at 6.4 eV and 7.6 at 7.2 eV.", "Spin–orbit coupling, which is left out, narrows the least direct gap by 0.22 eV, and may move the onsets by as much."]}, "run_times": {"this_property": ["HSE06 single point with band energies (8 atoms, 24 k-points, bands at 5 k-points): 15 s on 16 vCPUs (AMD EPYC).", "r²SCAN+rVV10 single point with independent-particle optics (8 atoms, 64 k-points, 107 bands, k·p interpolation between the k-points): 59 s on 4 vCPUs (AMD EPYC).", "r²SCAN+rVV10 single point with independent-particle optics (8 atoms, 64 k-points, 1 k-point for the optics, 43 empty bands): 39 s on 4 vCPUs (AMD EPYC).", "Together these used 11 vCPU-minutes."]}}